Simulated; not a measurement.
{"formula": "Ta2Nb2Mo3", "space_group": "R-3m", "property": "Bader charges", "method": {"name": "r²SCAN, with Bader's analysis of the density", "program": "our DFT code", "known_error": "In our tests on over 100 crystals, our DFT code's and VASP's mean charges of an element differed by 0.01 e in the median, and by about 0.3 e at most, in perchlorates, where our DFT code's match a calculation with all the electrons."}, "notes": ["Sites are numbered by element in the order of the structure's list, and are given only where an element's atoms differ by 0.05 e or more.", "A Bader charge is not an oxidation state: in a salt it's usually smaller, and in an alloy it also counts how the atoms share the space.", "Our own script averages the atoms' charges, and gives any maximum of the density on a bond between two like atoms of a non-metal or metalloid to those atoms.", "Electrons between the atoms, as in an electride, count as an atom's unless the density has a maximum there.", "The values leave out spin–orbit coupling."], "values": {"mean_charges_e": {"Ta": 0.2, "Nb": 0.38, "Mo": -0.38}, "charges_of_unlike_sites_e": {"Mo1": -0.47, "Mo2": -0.34}, "mean_basin_volumes_Å3": {"Ta": 16.8, "Nb": 15.6, "Mo": 17.7}}, "structure": {"cell": {"a": 4.528, "c": 19.905}, "sites": [["Ta", "6c", 0, 0, 0.43], ["Nb", "6c", 0, 0, 0.2858], ["Mo", "3a", 0, 0, 0], ["Mo", "6c", 0, 0, 0.1434]], "relaxed_in": "r²SCAN", "starting_structure": "a calculated one from the Alexandria database"}, "ground_state": {"method": "r²SCAN", "program": "our DFT code", "energy_above_hull_meV_per_atom": 84, "magnetic_order": "none"}, "run_times": {"this_property": ["Our DFT code, r²SCAN single point with Bader charges (7 atoms, 864 k-points): 29 s on 4 vCPUs (AMD EPYC)."]}}